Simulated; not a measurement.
{"material": "AlN with B on 20.8% of the cation sites, stress-free", "wanted": "its permittivity, stiffness and piezoelectric constants", "series": ["AlN with n B on cation sites, in a cell of 48 formula units, stress-free: the number n changes"], "method": "Plane-wave PAW DFT in our DFT code, at 0 K, in a neutral periodic cell of 48 formula units, Al38B10N48, with a smooth cutoff centred at 570 eV (510 in HSE06). Structures were searched with the learned potential PET-MAD, and relaxed on the forces of r²SCAN+rVV10. The cations are in one fixed quasi-random arrangement. The cell's a and c are relaxed, and it keeps its hexagonal shape. Values in r²SCAN, PBEsol, LDA and HSE06 are each relaxed again in that functional, on its own lattice. Gaps are between the last filled and the first empty level on four k-points that include Γ, after a search for lower electronic states. Optical permittivities and Born charges are by perturbation theory, on k-points that our DFT code refines. The ions' harmonic response, the stiffness and the Berry phases are by finite differences on the k-point (¼, ¼, ¼), and in HSE06 on those four points.", "definitions": "Permittivities are relative and at fixed strain, stiffnesses are at fixed field, and piezoelectric constants are the proper ones. All are those of one domain, with no part from moving walls, hopping defects or a change of phase. Axis 3 is c, from a cation to the anion that it bonds along c, and the tensors are averaged about it. d33f = e33/C33 and e31f = e31 − e33·C13/C33 are a clamped film's, kt² = e33²/(e33² + ε₀·ε33·C33), and the sound speed is the longitudinal one at open circuit. The effective polar frequency is that at which one vibration with all the Born charges' strength would give the ions' part of the permittivity. The shifts are means along axis 3, for a field or a strain along it, and linearity is tested only there. Coordinations are Hoppe's effective ones.", "known_errors": ["Mean errors of r²SCAN+rVV10 against measurements at room temperature, with marks that were set beforehand: undoped wurtzites' stiffness, 5% on 15 values (mark 10%); undoped wurtzites' piezoelectric constants, 17% on 6 values (mark 20%); undoped wurtzites' static permittivity, 8% on 5 values (mark 15%); AlScN's stiffness, 5% on 14 values (mark 10%) and 8% on 6 changes with doping (mark 50%); AlScN's piezoelectric constants e, 10% on 11 values (mark 20%) and 22% on 2 changes with doping (mark 50%); AlScN's piezoelectric constants d, 13% on 7 values (mark 30%); d33 in wurtzite alloys other than AlScN, 57% on 4 values (mark 30%), which misses; their gain in d33, 37% on 6 changes with doping (mark 50%); AlN alloys' coupling, 36% on 7 values (mark 30%) and 65% on 2 changes with doping (mark 50%), which misses; AlN alloys' sound speed, 6% on 5 values (mark 7%) and 20% on 3 changes with doping (mark 50%); AlN alloys' static permittivity, 19% on 8 values (mark 20%); wurtzites' optical permittivity, 12% on 11 values (mark 10%) and 37% on 5 changes with doping (mark 50%), which misses.", "For AlN and its alloys alone, the sizes were off by these amounts: static permittivity −35 to +15% (9 values); constants e −13 to +24% (14 values); constants d −22 to +28% (9 values); coupling −4 to +94% (7 values); stiffness −16 to +14% (19 values); optical permittivity −6 to −3% (3 values).", "Most alloys' measured values are films' or resonators', and laboratories differ by up to about half, so that error may not all be the method's. Strained films, GaN's piezoelectric constants and hosts other than AlN, GaN and ZnO weren't checked against measurements.", "Against denser k-meshes, in three alloys, the semilocal permittivities, stiffnesses and e33 moved by 0.2% at most, and the shears' e by under 2%.", "In 8 polar cells VASP, along our DFT code's patterns of shifts, differed on average by 12.6% in the ions' part of ε33, 1.2% in e33 and 0.3% in C33.", "In 12 nitride alloys, the standard deviation between two or three quasi-random arrangements was 0 to 8% in e33, 1 to 12% in d33f and 0 to 5% in ε33."], "phases": {"wurtzite": {"static_permittivity_33": {"r²SCAN+rVV10": 10.56, "r²SCAN": 10.72, "PBEsol": 10.82, "LDA": 10.43, "HSE06": 10.17}, "static_permittivity_11": {"r²SCAN+rVV10": 8.82, "r²SCAN": 8.89, "PBEsol": 9.1, "LDA": 8.83, "HSE06": 8.57}, "optical_permittivity_33": {"r²SCAN+rVV10": 4.54, "r²SCAN": 4.52, "PBEsol": 4.93, "LDA": 4.82, "HSE06": 4.46}, "optical_permittivity_11": {"r²SCAN+rVV10": 4.36, "r²SCAN": 4.35, "PBEsol": 4.72, "LDA": 4.62, "HSE06": 4.29}, "e33_C_per_m2": {"r²SCAN+rVV10": 0.97, "r²SCAN": 0.86, "PBEsol": 1.24, "LDA": 1.34, "HSE06": 1.14}, "e31_C_per_m2": {"r²SCAN+rVV10": -0.36, "r²SCAN": -0.32, "PBEsol": -0.49, "LDA": -0.53, "HSE06": -0.43}, "e15_C_per_m2": {"r²SCAN+rVV10": -0.12, "r²SCAN": -0.09, "PBEsol": -0.21, "LDA": -0.24, "HSE06": -0.17}, "d33_pm_per_V": {"r²SCAN+rVV10": 3.1, "r²SCAN": 2.8, "PBEsol": 4.3, "LDA": 4.4, "HSE06": 3.6}, "d31_pm_per_V": {"r²SCAN+rVV10": -1.3, "r²SCAN": -1.1, "PBEsol": -1.8, "LDA": -1.8, "HSE06": -1.5}, "d15_pm_per_V": {"r²SCAN+rVV10": -0.9, "r²SCAN": -0.7, "PBEsol": -1.7, "LDA": -1.8, "HSE06": -1.2}, "d33f_pm_per_V": {"r²SCAN+rVV10": 2.37, "r²SCAN": 2.12, "PBEsol": 3.17, "LDA": 3.26, "HSE06": 2.75}, "e31f_C_per_m2": {"r²SCAN+rVV10": -0.66, "r²SCAN": -0.58, "PBEsol": -0.87, "LDA": -0.94, "HSE06": -0.77}, "thickness_coupling_kt2_percent": {"r²SCAN+rVV10": 2.4, "r²SCAN": 1.9, "PBEsol": 3.9, "LDA": 4.5, "HSE06": 3.4}, "C33_GPa": {"r²SCAN+rVV10": 410, "r²SCAN": 405, "PBEsol": 390, "LDA": 410, "HSE06": 416}, "C11_GPa": {"r²SCAN+rVV10": 446, "r²SCAN": 443, "PBEsol": 420, "LDA": 440, "HSE06": 449}, "C12_GPa": {"r²SCAN+rVV10": 150, "r²SCAN": 147, "PBEsol": 147, "LDA": 155, "HSE06": 152}, "C13_GPa": {"r²SCAN+rVV10": 124, "r²SCAN": 123, "PBEsol": 121, "LDA": 126, "HSE06": 125}, "C44_GPa": {"r²SCAN+rVV10": 136, "r²SCAN": 136, "PBEsol": 126, "LDA": 131, "HSE06": 138}, "sound_speed_along_c_km_per_s": {"r²SCAN+rVV10": 11.21, "r²SCAN": 11.14, "PBEsol": 11.05, "LDA": 11.24, "HSE06": 11.34}, "gap_eV": {"r²SCAN+rVV10": 5.01, "r²SCAN": 5.03, "PBEsol": 4.26, "LDA": 4.47, "HSE06": 5.77}, "lattice_constants_A": {"r²SCAN+rVV10": [2.996, 4.812], "r²SCAN": [2.999, 4.817], "PBEsol": [3.002, 4.817], "LDA": [2.979, 4.781], "HSE06": [2.994, 4.803]}, "what_explains_them_in_r²SCAN+rVV10": {"c_over_a": 1.606, "mean_u": 0.3809, "least_and_most_buckling_of_a_column_A": [0.49, 0.81], "volume_per_cation_site_A3": 18.7, "density_g_per_cm3": 3.341, "by_element": {"Al": {"coordination": 4.0, "bond_A": 1.874, "bader_charge_e": 2.5, "born_charge_11_33_e": [2.54, 2.73], "shift_against_N_pm_per_MV_per_cm": 0.22, "shift_against_N_pm_per_percent_of_strain": 0.89}, "B": {"coordination": 3.9, "bond_A": 1.642, "bader_charge_e": 2.2, "born_charge_11_33_e": [2.29, 2.29], "shift_against_N_pm_per_MV_per_cm": 0.26, "shift_against_N_pm_per_percent_of_strain": -0.49}, "N": {"coordination": 3.6, "bond_A": 1.795, "bader_charge_e": -2.44, "born_charge_11_33_e": [-2.49, -2.64]}}, "largest_shear_stress_that_the_held_shape_leaves_GPa": 1.2, "effective_polar_frequency_11_33_per_cm": [660, 599], "ions'_part_of_the_permittivity_33": {"linear": 6.02, "between fields of ±1 MV/cm": 6.03}, "with_the_ions_clamped": {"e33_C_per_m2": -0.48, "C33_GPa": 530}, "ions'_part_of_e33_C_per_m2": {"linear": 1.45, "between strains of ±0.5%": 1.43}}}}, "changes": {"from": "AlN, stress-free", "the wurtzite phase's static permittivity along c": {"r²SCAN+rVV10": 1.41, "r²SCAN": 1.55, "PBEsol": 1.03, "LDA": 0.9, "HSE06": 1.02, "methods_agree_on_the_sign": "yes"}, "the wurtzite phase's e33, in C/m²": {"r²SCAN+rVV10": -0.54, "r²SCAN": -0.6, "PBEsol": -0.35, "LDA": -0.3, "HSE06": -0.39, "methods_agree_on_the_sign": "yes"}, "the wurtzite phase's d33 with its plane clamped, in pm/V": {"r²SCAN+rVV10": -1.55, "r²SCAN": -1.69, "PBEsol": -1.31, "LDA": -1.17, "HSE06": -1.27, "methods_agree_on_the_sign": "yes"}, "the wurtzite phase's thickness coupling kt², in %": {"r²SCAN+rVV10": -4.4, "r²SCAN": -4.5, "PBEsol": -3.7, "LDA": -3.4, "HSE06": -3.7, "methods_agree_on_the_sign": "yes"}, "the wurtzite phase's C33, in GPa": {"r²SCAN+rVV10": 26, "r²SCAN": 21, "PBEsol": 36, "LDA": 39, "HSE06": 35, "methods_agree_on_the_sign": "yes"}}, "r²SCAN+rVV10_structure_of_the_wurtzite_phase": {"cell_A": [[8.988, 0.0, 0.0], [0.0, 10.378, 0.0], [0.0, 0.0, 9.623]], "fractional_positions": {"Al": "0.0025 0.9990 0.9995; 0.1748 0.2487 0.0003; 0.9989 0.1722 0.2501; 0.1708 0.4236 0.2542; 0.0057 0.9986 0.5005; 0.1748 0.2479 0.5014; 0.9997 0.1657 0.7512; 0.1750 0.4231 0.7438; 0.9975 0.5003 0.0049; 0.1819 0.7513 0.9982; 0.9975 0.6658 0.2495; 0.1780 0.9137 0.2499; 0.0039 0.5026 0.4959; 0.1805 0.7450 0.4988; 0.0031 0.6681 0.7511; 0.1800 0.9136 0.7472; 0.3381 0.1633 0.2437; 0.4988 0.4255 0.2469; 0.4916 0.2530 0.5025; 0.3386 0.1677 0.7540; 0.3402 0.4987 0.9898; 0.4977 0.7499 0.0047; 0.4976 0.9104 0.2447; 0.4913 0.7461 0.4919; 0.4938 0.9159 0.7530; 0.8276 0.2517 0.0055; 0.6620 0.1750 0.2394; 0.6556 0.0044 0.4989; 0.8300 0.2522 0.4948; 0.6578 0.1713 0.7592; 0.8271 0.4159 0.7493; 0.6634 0.4946 0.0051; 0.8207 0.7528 0.0050; 0.8253 0.9163 0.2460; 0.6566 0.4989 0.4933; 0.8290 0.7516 0.4963; 0.6534 0.6595 0.7498; 0.8237 0.9179 0.7548", "B": "0.3467 0.0046 0.0060; 0.4985 0.2404 0.0010; 0.3358 0.9997 0.5001; 0.5008 0.4152 0.7470; 0.3402 0.6552 0.2543; 0.3385 0.5008 0.4957; 0.3414 0.6627 0.7465; 0.6533 0.0066 0.0085; 0.8332 0.4236 0.2575; 0.6670 0.6596 0.2580", "N": "0.0018 0.9959 0.1938; 0.1706 0.2541 0.1940; 0.0020 0.1689 0.4431; 0.1886 0.4247 0.4512; 0.0016 0.9924 0.6966; 0.1695 0.2505 0.6950; 0.9990 0.1681 0.9455; 0.1674 0.4183 0.9396; 0.9837 0.4921 0.2021; 0.1905 0.7379 0.1968; 0.0032 0.6737 0.4420; 0.1893 0.9221 0.4470; 0.9965 0.5001 0.6889; 0.1894 0.7365 0.6953; 0.0000 0.6763 0.9485; 0.1944 0.9282 0.9443; 0.3374 0.9988 0.1690; 0.4963 0.2593 0.1673; 0.3358 0.1467 0.4414; 0.4769 0.4221 0.4400; 0.3373 0.0045 0.6694; 0.4964 0.2711 0.6952; 0.3527 0.1563 0.9515; 0.5009 0.3948 0.9287; 0.3344 0.5187 0.1861; 0.5002 0.7285 0.2038; 0.3351 0.6438 0.4257; 0.4798 0.9222 0.4409; 0.3511 0.5095 0.6844; 0.4815 0.7428 0.6904; 0.3406 0.6641 0.9149; 0.4997 0.9315 0.9547; 0.6614 0.0038 0.1741; 0.8312 0.2734 0.1994; 0.6586 0.1721 0.4336; 0.8325 0.4207 0.4249; 0.6585 0.0039 0.6909; 0.8291 0.2475 0.6903; 0.6488 0.1590 0.9572; 0.8313 0.4171 0.9398; 0.6816 0.5079 0.2052; 0.8102 0.7409 0.1999; 0.6636 0.6669 0.4243; 0.8282 0.9219 0.4397; 0.6465 0.4884 0.6913; 0.8256 0.7473 0.6916; 0.6604 0.6625 0.9408; 0.8085 0.9287 0.9510"}}, "run_times": ["one phase's search with PET-MAD, and its r²SCAN+rVV10 relaxations in our DFT code (96 atoms): 155 s on 4 vCPUs (AMD EPYC).", "one phase's search with PET-MAD, and its r²SCAN+rVV10 relaxations in our DFT code (96 atoms): 170 s on 8 vCPUs (AMD EPYC).", "r²SCAN+rVV10 relaxations and responses to fields and strains, for 1 phase, in our DFT code (96 atoms): 686 s on 8 vCPUs (AMD EPYC).", "the phases relaxed again in r²SCAN, in our DFT code, with steps from PET-MAD (96 atoms): 40 s on 4 vCPUs (AMD EPYC).", "r²SCAN relaxations and responses to fields and strains, for 1 phase, in our DFT code (96 atoms): 398 s on 8 vCPUs (AMD EPYC).", "the phases relaxed again in PBEsol, in our DFT code, with steps from PET-MAD (96 atoms): 36 s on 4 vCPUs (AMD EPYC).", "PBEsol relaxations and responses to fields and strains, for 1 phase, in our DFT code (96 atoms): 282 s on 8 vCPUs (AMD EPYC).", "the phases relaxed again in LDA, in our DFT code, with steps from PET-MAD (96 atoms): 30 s on 4 vCPUs (AMD EPYC).", "LDA relaxations and responses to fields and strains, for 1 phase, in our DFT code (96 atoms): 232 s on 8 vCPUs (AMD EPYC).", "HSE06 relaxations and responses to fields and strains, for 1 phase, in our DFT code (96 atoms): 103 s on one H200."]}